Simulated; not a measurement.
{"formula": "Ca2Ni3Al9", "space_group": "Cmcm", "property": "relaxed structure and formation energy", "method": {"name": "r²SCAN", "program": "dft", "known_error": "On alloys and other crystals with few anions or none in our tests, it missed measured formation enthalpies by 0.05 eV per atom and volumes by 1.5% on average. Its competing phases and elements may have used any of our builds. Put on one zero, their energies agreed within 0.13 meV per atom in nine of ten, but about one magnetic run in fifty ended in another state."}, "notes": ["A learned potential took the relaxation's first steps, and DFT finished it. No distortion of lower symmetry was looked for, except any that an order of spins or orbitals brings, so the crystal may be unstable against one.", "The hull is built from a list of measured and predicted phases of these elements, in the same method. Most of those were relaxed by a learned potential and then loosely by DFT, which in a few left the potential's cell as it was.", "In our tests the cohesive energies of 22 transition metals missed by 0.4 eV per atom on average, and a compound carries its elements' errors in proportion.", "The states at the Fermi level are averaged over about 0.1 eV.", "A label such as Ni1 counts that element's sites, in the structure's order.", "The formation energy is relative to fcc Ca, ferromagnetic fcc Ni and fcc Al.", "Our list of phases has no other structure of this formula, so none was compared."], "structure": {"cell": {"a": 12.754, "b": 7.466, "c": 9.287}, "sites": [["Ca", "8g", 0.161, 0.1672, 0.25], ["Ni", "4a", 0, 0, 0], ["Ni", "8e", 0.3299, 0, 0], ["Al", "4c", 0, 0.8727, 0.25], ["Al", "8f", 0, 0.3322, 0.0428], ["Al", "8g", 0.1052, 0.5538, 0.25], ["Al", "16h", 0.1684, 0.1665, 0.5718]], "relaxed_in": "r²SCAN", "before_relaxation": {"source": "a guess, made by putting other elements into another crystal's structure, and relaxing or resizing it with learned potentials", "space_group": "Cmcm", "cell": {"a": 12.748, "b": 7.467, "c": 9.306}, "sites": [["Ca", "8g", 0.1599, 0.168, 0.25], ["Ni", "4a", 0, 0, 0], ["Ni", "8e", 0.3296, 0, 0], ["Al", "4c", 0, 0.8713, 0.25], ["Al", "8f", 0, 0.3325, 0.0405], ["Al", "8g", 0.1053, 0.5549, 0.25], ["Al", "16h", 0.1684, 0.1666, 0.5715]]}}, "values": {"formation_energy_eV_per_atom": -0.498, "energy_above_hull_meV_per_atom": 2, "cohesive_energy_eV_per_atom": 4.1, "band_gap_eV": 0.0, "states_at_fermi_level_per_eV_per_atom": 0.18, "unenhanced_sommerfeld_coefficient_mJ_per_K2_per_mol_of_atoms": 0.43, "density_g_per_cm3": 3.75, "volume_Å3_per_atom": 15.79, "magnetic_order": "none", "dimensions_of_bonding": 3, "is_polar": false, "nearest_neighbours_Å": {"Ni–Al": 2.5, "Ca–Al": 2.97}, "neighbours": {"Ca": "11 Al at 2.97 to 3.10 Å and 6 Ni (2 at 3.34 and 4 at 3.40 Å)", "Ni1": "8 Al (4 at 2.51 and 4 at 2.57 Å) and 4 Ca at 3.34 Å", "Ni2": "8 Al (4 at 2.50, 2 at 2.54 and 2 at 2.58 Å)", "Al1": "2 Ni at 2.51 Å, 8 Al (6 at 2.73 and 2 at 3.12 Å) and 2 Ca at 3.01 Å [distorted icosahedron]", "Al2": "3 Ni (1 at 2.51 and 2 at 2.54 Å), 8 Al at 2.63 to 3.15 Å and 2 Ca at 3.07 Å", "Al3": "2 Ni at 2.50 Å, 8 Al at 2.68 to 3.15 Å and 2 Ca at 2.97 and 3.10 Å [distorted icosahedron]", "Al4": "3 Ni (1 at 2.50, 1 at 2.57 and 1 at 2.58 Å), 5 Al at 2.70 to 2.82 Å and 3 Ca (2 at 2.99 and 1 at 3.00 Å)"}, "lowest_mixture_of_other_formulas": [{"formula": "Ni2Al3", "space_group": "P-3m1", "share_of_atoms": 0.476, "formation_energy_eV_per_atom": -0.64, "structure_is_from": "the Materials Project"}, {"formula": "CaAl2", "space_group": "Fd-3m", "share_of_atoms": 0.393, "formation_energy_eV_per_atom": -0.363, "structure_is_from": "the Materials Project"}, {"formula": "CaNi2Al8", "space_group": "Pbam", "share_of_atoms": 0.131, "formation_energy_eV_per_atom": -0.405, "structure_is_from": "the Materials Project"}], "energy_above_that_mixture_meV_per_atom": 2}, "notes_on_the_results": {"notes": ["The relaxed crystal is itself among the listed phases, one built by analogy with a form of Ca₂Pt₃Al₉.", "No lower state came from starting with parallel spins."]}, "run_times": {"relaxation_and_ground_state": ["The learned potential PET-OMat, first guess at the structure, which DFT may not use (28 atoms): 9 s on 4 vCPUs (AMD EPYC).", "r²SCAN single point (28 atoms, 3×3×3 k-mesh, spin-polarised): 18 s on 4 vCPUs (AMD EPYC).", "r²SCAN single point, 4 runs (28 atoms): from 10 s to 23 s (both of those: 96 k-points, spin-polarised, light settings) on 16 vCPUs, summing to 64 s.", "r²SCAN relaxation (28 atoms, 96 k-points, 5 steps): 22 s on 16 vCPUs (Intel Xeon).", "r²SCAN single point with band energies (28 atoms, 135 k-points, bands at 106 k-points): 27 s on 16 vCPUs (Intel Xeon).", "Together these used 32 vCPU-minutes."]}}